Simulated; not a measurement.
{"formula": "RuIr3Ga4", "space_group": "Pmmm", "property": "optical response and colour of a metal", "method": {"name": "r²SCAN", "program": "dft", "known_error": "In our tests on 21 metals, its reflectance near 633 nm missed the measured one by 4 percentage points in the median, but by 19 to 28 in copper, TiN and AuAl₂, and in an earlier test by 38 in VN."}, "notes": ["The spectrum is that of independent particles, without local fields or spin–orbit coupling. The free electrons' damping isn't calculated, but taken as 0.1 eV. The transitions between bands are smeared by 0.1 eV, and their lifetimes, which would smooth peaks and dips, are left out.", "A reflectance is a flat surface's at normal incidence, and the colour is that of its mirror reflection in daylight. They and ε are means over polarisations. The film is free-standing and has that mean ε, and the sunlight is AM1.5G. The sphere is far smaller than the wavelength, and a value for a range is a mean over photon energy.", "The lowest plasmon is taken as the first energy at which ε₁ rises through zero with an ε₂ under 2, or under 5 if that zero is sharp. The strongest peak of energy loss can lie far higher. Over 8 eV ε₁ often grazes zero, so the plasmon can be many eV wide, and another zero could have counted. Its energy hasn't been tested against measurement."], "values": {"unscreened_plasma_energy_of_free_electrons_eV": 5.58, "least_unscreened_plasma_energy_over_polarisations_eV": 5.44, "polarisation_of_plasmon_and_onset": "none, as they are those of the mean ε", "lowest_plasmon_eV": 19.79, "interband_onset_eV": null, "reflectance_percent": {"450 nm": 44, "550 nm": 44, "633 nm": 47, "650 nm": 47}, "permittivity_at_633_nm": {"ε1": 3.1, "ε2": 16}, "interband_ε2": {"0.5 eV": 20, "0.75 eV": 16, "1 eV": 13, "1.25 eV": 13, "1.5 eV": 16, "2 eV": 15, "3 eV": 13, "5 eV": 7.0}, "colour_CIELAB": {"L*": 73, "a*": 2, "b*": 1, "C*": 2}, "sunlight_absorbed_by_an_opaque_piece_percent": 46, "daylight_through_a_10_nm_film_percent": 30, "width_of_hyperbolic_range_eV": 0.0, "absorption_of_a_small_sphere_in_water_um2_per_um3": {"400 to 700 nm": 15, "700 to 1350 nm": 8.0}, "mean_interband_ε2_from_800_to_2500_nm": 15}, "structure": {"cell": {"a": 3.019, "b": 4.257, "c": 8.53}, "sites": [["Ru", "1a", 0, 0, 0], ["Ir", "1c", 0, 0, 0.5], ["Ir", "2r", 0, 0.5, 0.2536], ["Ga", "1f", 0.5, 0.5, 0], ["Ga", "1h", 0.5, 0.5, 0.5], ["Ga", "2s", 0.5, 0, 0.2442]], "relaxed_in": "r²SCAN", "starting_structure": "a calculated one from the Alexandria database"}, "ground_state": {"method": "r²SCAN", "program": "dft", "energy_above_hull_meV_per_atom": 6, "magnetic_order": "none"}, "notes_on_the_results": {"notes": ["The free electrons' plasma energy is 5.58 eV (5.6 along a, 5.7 along b and 5.4 along c). The mean ε₁ first rises through zero at 1.36 eV, but with an ε₂ of 16 that is too damped to count as a plasmon. The lowest zero that is sharp, or has little loss, is the plasmon at 19.79 eV.", "Up to 8 eV, the mean ε₂ of the transitions between bands has a local peak of 16 at 1.7 eV. It is already over 1 at 0.3 eV, the lowest energy that is looked at, so no onset is given. A clear window, in which it stays under 1 just above the plasmon, is looked for only where the plasmon lies under 5 eV.", "At 633 nm, depending on the polarisation, it reflects 48% along a, 45% along b and 46% along c, a contrast of 2 points by the unrounded values.", "Between 0.5 and 5 eV, a small sphere of it in water absorbs with its most prominent peak at 4.97 eV, where its cross-section for each volume is 56 μm² per μm³ and ε is 0.27 + 7.2i for the polarisation that absorbs most. The sphere's plasmon needs ε₁ near −3.5 and a small ε₂.", "From 4.43 eV to 4.88 eV, ε₁ is negative for one polarisation and positive for another, and that is the widest of several such stretches. But to count as hyperbolic it has to be larger in size than ε₂ in both, and no such range is 0.05 eV wide. Within that stretch it comes nearest at 4.75 eV, where ε is −0.20 + 8.6i along a, −0.01 + 8.2i along b and 0.21 + 8.3i along c.", "The remaining notes are on the crystal's structure and ground state.", "The crystal lies 6 meV per atom above another structure of this formula, one built by analogy with a form of Sc₄RuIr₃, in space group I4/mmm."]}, "run_times": {"this_property": ["r²SCAN single point with independent-particle optics (8 atoms, 560 k-points, 280-point k-mesh for the optics, 115 bands, k·p interpolation between the k-points): 1.9 min on 4 vCPUs (AMD EPYC)."]}}